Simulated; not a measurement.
{"formula": "La3Co2In3", "space_group": "P-62m", "property": "magnetic ground state among collinear orders", "method": {"name": "r²SCAN", "program": "dft", "known_error": "On metals of V to Ni other than oxides and halides in our tests, it told rightly whether a magnet has a net moment or is an antiferromagnet in 82 of 96, made strong magnets' net moments 14% too large on average, and gave moments to 13 of 22 that have no magnetic order. Its competing phases and elements may have used any of our builds. Put on one zero, their energies agreed within 0.13 meV per atom in nine of ten, but about one magnetic run in fifty ended in another state."}, "notes": ["The moments are spins alone, and a site's is that within a sphere whose radius is about 0.4 of its atom's shortest bond.", "r²SCAN puts the magnetic metals Cr, Fe and Co too low in energy beside many of their compounds, so one that has been made can seem unstable, most of all where that element is among its competing phases.", "Plain r²SCAN's moments in the antiferromagnetic metals that we tested were about right where the measured ones are large, but 1 to 2 μB too high where those are about 2 μB or less. Plain r²SCAN also gives moments, small or large, to many metals that have no magnetic order."], "caution": "Some of these results are doubtful; see the notes after them.", "structure": {"cell": {"a": 7.734, "c": 3.985}, "sites": [["La", "3f", 0.4144, 0, 0], ["Co", "2d", "1/3", "2/3", 0.5], ["In", "3g", 0.7636, 0, 0.5]], "relaxed_in": "r²SCAN", "starting_structure": "a guess, made by putting other elements into a known structure and scaling its cell"}, "values": {"magnetic_order": "antiferromagnetic", "kind_of_order_is_decided_in_this_method": true, "net_moment_μB_per_formula_unit": 0.0, "site_moments_μB": {"Co": [1.65, -1.65]}, "list_of_orders_from_another_structure_or_filling": [{"order": "spins opposed in none of the Co–Co pairs at 3.87 Å and 2/3 at 4.48 Å", "energy_meV_per_magnetic_atom": -117}, {"order": "spins opposed in none of the Co–Co pairs at 3.87 Å and 1/3 at 4.48 Å", "energy_meV_per_magnetic_atom": -108}, {"order": "the ground state's order (spins opposed in none of the Co–Co pairs at 3.87 Å and all at 4.48 Å)", "energy_meV_per_magnetic_atom": -34}, {"order": "spins opposed in all of the Co–Co pairs at 3.87 Å and 1/3 at 4.48 Å", "energy_meV_per_magnetic_atom": -8.4}, {"order": "parallel spins", "energy_meV_per_magnetic_atom": 0}]}, "ground_state": {"method": "r²SCAN", "program": "dft", "energy_above_hull_meV_per_atom": 206}, "notes_on_the_results": {"notes": ["By their coarse meshes of k-points, the list's energies can be several meV off.", "Another structure of this formula, one from OQMD in space group C2/m, lies 116 meV per atom below the crystal.", "Spins are parallel out to 3.98 Å, and opposed in all of the Co–Co pairs at 4.47 Å and in all at 5.98 Å. The spins form alternating (100) layers, 2.2 to 4.5 Å apart.", "This is the lowest state found from nine collinear starts. The list's distances and energies, per Co, are from rougher runs with fewer k-points, on the structure to which parallel spins first relaxed. With the two compared states relaxed and with the full k-points, this state lies 35 meV per Co below parallel spins. The order that is lowest in the list ends 5.0 meV per Co above this one. The list leaves out further states, from −3.1 up.", "Parallel spins gain 110 meV per Co by a distortion that changes the crystal's symmetry, to which an opposed order led, and the comparison allows for that.", "A distortion to a lower symmetry strains the crystal by up to 0.7% and shifts atoms by up to 0.07 Å, which is averaged out in the structure that is given.", "The list is from before parallel spins gained 110 meV per Co, so its differences hold much of that gain, and aren't couplings of the spins."]}}